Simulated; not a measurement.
{"formula": "LuYO3", "space_group": "C2", "property": "spin–orbit splittings at the band edges", "method": {"name": "r²SCAN with spin–orbit coupling", "program": "dft", "known_error": "In our tests on 11 semiconductors with no atom heavier than tellurium, r²SCAN's split-off energies were typically 5% under the measured ones (in Carrier and Wei, arXiv:cond-mat/0403409), while its gaps are usually too narrow, and its spin splittings have had only one test against measurement (Sakano et al., arXiv:1205.3005)."}, "notes": ["The bands, and so the gap, were made self-consistent with spin–orbit coupling, with no atom moved.", "r²SCAN puts lutetium's filled 4f level too high, so it may form the valence top here or mix into it, where a real crystal's doesn't.", "Coordinates of k are in the reciprocal axes of the conventional cell.", "The remaining notes are on the crystal's structure and ground state.", "The gap in r²SCAN is typically 20 to 30% too narrow, by our tests."], "values": {"r²SCAN_gap_without_the_coupling_eV": 4.41, "r²SCAN_gap_with_the_coupling_eV": 4.26, "valence_top_at": "near k = (0.08, 0, 0)", "conduction_bottom_at": "Γ", "valence_spin_splitting_meV": 10, "valence_spin_splitting_coefficient_α_eV_Å": 0.1, "conduction_spin_splitting_meV": 0, "conduction_spin_splitting_coefficient_α_eV_Å": "under 0.05"}, "structure": {"cell": {"a": 14.822, "b": 10.485, "c": 10.481, "beta": 135}, "sites": [["Lu", "2a", 0, 0, 0], ["Lu", "2a", 0, 0.4987, 0], ["Lu", "4c", 0.2181, 0.4671, 0.9683], ["Lu", "4c", 0.249, 0.2171, 0.2156], ["Lu", "4c", 0.2491, 0.717, 0.2806], ["Y", "2b", 0, 0.4357, 0.5], ["Y", "2b", 0, 0.9343, 0.5], ["Y", "4c", 0.0009, 0.217, 0.7515], ["Y", "4c", 0.0024, 0.7175, 0.7549], ["Y", "4c", 0.2187, 0.9671, 0.4684], ["O", "4c", 0.0994, 0.3477, 0.9925], ["O", "4c", 0.0989, 0.8472, 0.2039], ["O", "4c", 0.101, 0.0886, 0.4936], ["O", "4c", 0.1016, 0.5882, 0.7109], ["O", "4c", 0.1278, 0.5756, 0.2768], ["O", "4c", 0.1299, 0.3566, 0.4793], ["O", "4c", 0.1302, 0.0733, 0.9791], ["O", "4c", 0.1323, 0.8589, 0.785], ["O", "4c", 0.1407, 0.1195, 0.2578], ["O", "4c", 0.1422, 0.8123, 0.5228], ["O", "4c", 0.1442, 0.616, 0.0255], ["O", "4c", 0.1454, 0.316, 0.7663]], "relaxed_in": "r²SCAN", "starting_structure": "a guess, made by putting other elements into another crystal's structure, and relaxing or resizing it with learned potentials"}, "ground_state": {"method": "r²SCAN", "program": "dft", "energy_above_hull_meV_per_atom": 3, "magnetic_order": "none"}, "notes_on_the_results": {"notes": ["Without the coupling, neither edge is a threefold level that lies clear of the other bands, so no split-off energy is given.", "Spins at the valence edge: the band's two branches lie 10 meV apart. The edge lies 0.050 Å⁻¹ from Γ, where time reversal makes them meet, and 2.0 meV higher than the band there. Near Γ they part by 2αk, with a linear coefficient α of 0.10 eV Å roughly along [3 0 2] and 0.08 across it. The spins mix Rashba's pattern with a radial one. Their component along any one axis makes up at most 55% of their squared length, with each direction of k weighted by its splitting squared. But the spin–orbit field that splits the branches keeps less to one axis than the spins do, since they follow it more fully along some axes than along others. The field's share, which is the largest α² over the sum of α² along α's three principal axes, is 44%, and counts as the overall share. Rashba's pattern makes up 19% of the spins' squared length, with the same weights.", "Spins at the conduction edge: the band's two branches lie within 1 meV of each other. Near Γ they have no splitting that is linear in k, or one with a coefficient under 0.05 eV Å."]}, "run_times": {"this_property": ["r²SCAN+SOC single point with band energies (40 atoms, 24 k-points, with a search for the band edges over many further k-points): 4.4 min on 16 vCPUs (AMD EPYC)."]}}